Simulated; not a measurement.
{"formula": "K2Os(OH)6", "space_group": "P-1", "property": "band gap", "method": {"name": "HSE06, without phonons or spin–orbit coupling", "program": "dft", "known_error": "In our one test on a magnet of a 4d or 5d metal HSE06's gap was about 2 eV wider than the measured one, and in 44 magnetic insulators of 3d metals it missed by 0.7 eV on average."}, "notes": ["Whether the gap is direct is judged in the zone of the magnetic cell, which is twice as large as the crystal's primitive cell and folds its bands.", "Spin–orbit coupling, which is left out, may change this gap.", "The remaining notes are on the crystal's structure and ground state.", "The magnetic orders were compared without spin–orbit coupling, which is strong on Os, and can change which is lowest.", "r²SCAN can choose the wrong magnetic order, or give one to a crystal that really has none."], "caution": "The crystal's structure or ground state is in some doubt; see the notes after the results.", "values": {"band_gap_eV": 2.32, "gap_type": "indirect", "least_direct_gap_eV": 2.4, "band_gap_with_spin_orbit_eV": null}, "structure": {"cell": {"a": 5.23, "b": 5.605, "c": 5.649, "alpha": 68.47, "beta": 77.14, "gamma": 83.74}, "sites": [["K", "2i", 0.2583, 0.3538, 0.3101], ["Os", "1a", 0, 0, 0], ["O", "2i", 0.1952, 0.8706, 0.2995], ["O", "2i", 0.2101, 0.7584, 0.8308], ["O", "2i", 0.2685, 0.2689, 0.8049], ["H", "2i", 0.207, 0.8249, 0.6452], ["H", "2i", 0.2238, 0.4302, 0.8363], ["H", "2i", 0.3809, 0.8378, 0.237]], "relaxed_in": "r²SCAN", "starting_structure": "a calculated one from the Open Quantum Materials Database"}, "ground_state": {"method": "r²SCAN", "program": "dft", "energy_above_hull_meV_per_atom": 30, "band_gap_eV": 0.91, "band_gap_with_spin_orbit_eV": 0.86, "magnetic_order": "antiferromagnetic"}, "notes_on_the_results": {"notes": ["HSE06 with spin–orbit coupling isn't set up here for magnets. The change that the coupling makes in r²SCAN would leave a gap of 2.27 eV, but what it does to this partly filled shell there needn't hold in HSE06.", "The remaining notes are on the crystal's structure and ground state.", "The crystal's relaxation began in space group R-3 with 15 atoms in the primitive cell, and didn't keep that symmetry.", "By the formula's charges, its Os has four 5d electrons, and in an octahedron spin–orbit coupling usually leaves such an ion with no moment (J = 0). So the real crystal may well have no moments on Os, and no order of them. In our tests K₂OsBr₆ and Ba₂YIrO₆ kept their moments even with the coupling, though both are really non-magnetic (Warzanowski et al., doi:10.1103/PhysRevB.108.125120, 2023; and Hammerath et al., arXiv:1707.06027, 2017)."]}, "run_times": {"this_property": ["HSE06 single point with band energies (30 atoms, 32 k-points, bands at 4 k-points, spin-polarised): 1.8 min on 16 vCPUs (Intel Xeon).", "PBEsol+U single point (30 atoms, 12 k-points, spin-polarised): 21 s on 4 vCPUs (Intel Xeon).", "PBEsol+U single point (30 atoms, 12 k-points, spin-polarised): 7 s on 16 vCPUs (Intel Xeon).", "PBEsol+U search for the lowest filling of the orbitals (30 atoms, 12 k-points, spin-polarised, light settings): 52 s on 4 vCPUs (Intel Xeon).", "HSE06 single point with band energies (30 atoms, 32 k-points, bands at 4 k-points, spin-polarised): 9.6 min on 16 vCPUs (Intel Xeon).", "Together these used 3.1 vCPU-hours."]}}